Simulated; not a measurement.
{"formula": "Zr2NbGa", "space_group": "P4/mmm", "property": "plasma frequency and Fermi velocity", "method": {"name": "r²SCAN", "program": "The DFT code and BoltzTraP2 26.3.1", "known_error": "In our tests on 28 metals, its plasma frequencies missed the measured ones by 13% in the median and were mostly too high, most of all in the magnets Fe and FeSn, at 1.7 and 2.6 times the measured."}, "notes": ["BoltzTraP2 interpolated the bands from 581 irreducible k-points. The sums over the Fermi surface are at 300 K, without spin–orbit coupling. The plasma frequency is Drude's, unscreened. All electrons are taken to have one mean free path λ, which isn't calculated. Correlations that make electrons heavier are left out."], "values": {"plasma_frequency_eV": 4.49, "rms_fermi_velocity_1e5_m_per_s": 3.62, "resistivity_times_mean_free_path_1e-16_ohm_m2": 9.65, "lowest_plasma_frequency_eV": 2.99, "highest_plasma_frequency_eV": 5.08, "resistivity_times_mean_free_path_along_best_axis_1e-16_ohm_m2": 7.71, "resistivity_times_mean_free_path_along_worst_axis_1e-16_ohm_m2": 19.3}, "structure": {"cell": {"a": 3.502, "c": 6.385}, "sites": [["Zr", "2g", 0, 0, 0.2522], ["Nb", "1c", 0.5, 0.5, 0], ["Ga", "1d", 0.5, 0.5, 0.5]], "relaxed_in": "r²SCAN", "starting_structure": "a calculated one from the Alexandria database"}, "ground_state": {"method": "r²SCAN", "program": "dft", "energy_above_hull_meV_per_atom": 106, "magnetic_order": "none"}, "notes_on_the_results": {"notes": ["The plasma frequency is 5.08 eV in the ab plane and 2.99 along c, with a root mean square of 4.49. On their own k-mesh, these sums have 1.15 states per eV and atom at the Fermi level.", "The resistivity times λ is 7.71 × 10⁻¹⁶ Ω m² in the ab plane and 19.3 along c, with a harmonic mean of 9.65."]}, "run_times": {"this_property": ["r²SCAN single point with band energies, 5 runs (4 atoms, 576 k-points): from 7 s (bands at 105 k-points) to 23 s (bands at 320 k-points) on 4 vCPUs, summing to 90 s.", "BoltzTraP2, band interpolation and Boltzmann transport, 3 runs (4 atoms): from 4 s (4 bands, 105 irreducible k-points) to 7 s (5 bands, 581 irreducible k-points) on 4 vCPUs (AMD EPYC), summing to 15 s.", "Together these used 7.0 vCPU-minutes."]}}